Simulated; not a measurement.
{"formula": "Mn3Ti3Sb2O16", "space_group": "P1", "property": "refractive index and optical absorption", "method": {"name": "r²SCAN+U by independent particles, moved to HSE06's gap, without excitons, local fields, phonons or spin–orbit coupling", "program": "dft", "known_error": "We have no test on magnets, and in our tests on 54 other crystals with direct gaps over 1.2 eV, it missed the refractive index measured below the gap by 3% on average."}, "notes": ["The onsets share the error of HSE06's gap. In our tests on 44 magnetic insulators of 3d metals, HSE06 missed the measured gap, mostly an edge of absorption, by 0.7 eV on average, and was usually too wide.", "Coordinates of k are in the reciprocal axes of the conventional cell.", "The remaining notes are on the crystal's structure and ground state.", "In our tests on oxides, the gap in r²SCAN with a U missed measured ones by 0.5 eV on average, and was about as often too wide as too narrow.", "r²SCAN+U can choose the wrong magnetic order, or give one to a crystal that really has none."], "caution": "Some of these results are doubtful; see the notes after them.", "structure": {"cell": {"a": 5.854, "b": 5.935, "c": 9.24, "alpha": 90.74, "beta": 90.37, "gamma": 119.03}, "sites": [["Mn", "1a", 0, 0, 0], ["Mn", "1a", 0.1642, 0.3296, 0.4961], ["Mn", "1a", 0.5014, 0.5122, 0.0025], ["Ti", "1a", 0.1729, 0.8293, 0.5043], ["Ti", "1a", 0.5116, 0.0179, 0.0018], ["Ti", "1a", 0.6717, 0.3353, 0.5036], ["Sb", "1a", 0.0106, 0.5103, 0.7814], ["Sb", "1a", 0.6627, 0.8143, 0.2781], ["O", "1a", 0.1716, 0.8349, 0.896], ["O", "1a", 0.1829, 0.3567, 0.889], ["O", "1a", 0.2949, 0.6711, 0.6369], ["O", "1a", 0.332, 0.1684, 0.5928], ["O", "1a", 0.3363, 0.1805, 0.0938], ["O", "1a", 0.3727, 0.6849, 0.1254], ["O", "1a", 0.504, 0.4984, 0.3932], ["O", "1a", 0.5067, 0.9856, 0.3958], ["O", "1a", 0.6667, 0.8259, 0.9016], ["O", "1a", 0.6794, 0.3415, 0.8955], ["O", "1a", 0.7853, 0.6513, 0.1316], ["O", "1a", 0.8036, 0.1093, 0.1344], ["O", "1a", 0.85, 0.6416, 0.6311], ["O", "1a", 0.8591, 0.2198, 0.6332], ["O", "1a", 0.9851, 0.9649, 0.3896], ["O", "1a", 0.9992, 0.4918, 0.398]], "relaxed_in": "r²SCAN+U (U = 1.7 eV on Mn and 1.4 eV on Ti)", "starting_structure": "a calculated one from the Alexandria database"}, "values": {"refractive_index_at_long_wavelengths": 2.19, "electronic_permittivity": 4.78, "refractive_index_at_589_nm": 2.31, "refractive_index_at_589_nm_by_polarisation": {"at 13° from c": 2.18, "at 40° from b": 2.36, "at 17° from a": 2.4}, "birefringence_at_long_wavelengths": 0.191, "birefringence_at_589_nm": 0.222, "abbe_number": null, "onset_of_direct_absorption_at_1_per_μm_eV": 2.33, "onset_above_band_gap_eV": 0.11, "onset_of_direct_absorption_at_10_per_μm_eV": 3.92, "direct_absorption_at_589_nm_per_μm": 0, "efficiency_of_an_ideal_solar_cell_0.5_μm_thick_by_direct_absorption_percent": 14.2}, "ground_state": {"method": "r²SCAN+U", "program": "dft", "energy_above_hull_meV_per_atom": 111, "magnetic_order": "ferromagnetic"}, "notes_on_the_results": {"notes": ["Every transition is moved up by 1.22 eV, which makes the least direct gap 2.32 eV, as in HSE06. The band gap in HSE06 is 2.22 eV, and without phonons nothing is absorbed between the two.", "The transition across r²SCAN+U's least direct gap, at the zone-boundary point k = (0.5, −0.5, 0), is weak: its Kane energy 2|p|²/m is 0.04 eV, as a mean over polarisations. No transition at that point up to 3.0 eV higher has a mean Kane energy of 1 eV.", "Some polarisation reaches 1 per μm at 2.32 eV, and at 2.55 eV all of them do, a spread of 0.23 eV. The first polarisation lies at 42° from b and the last at 5° from c, 84° apart.", "Up to 9 eV, the mean ε₂, smoothed by 0.1 eV, has peaks of 0.85 at 3.1 eV, 5.4 at 5.7 eV and 5.5 at 8.5 eV.", "The mean index rises by 0.1016 from 656 to 486 nm, for an Abbe number of 13.0, which doesn't count, since the crystal absorbs at or near those wavelengths.", "Sunlight (AM1.5G) offers 10.2 mA/cm² above the band gap of 2.22 eV, of which a film 500 nm thick on a mirror, with no reflection at its front, absorbs 8.0 by direct transitions. With only the radiative loss of a perfect absorber with that gap, a film's efficiency would be 14.2%. That is as uncertain as the absorption near the edge.", "The shift exceeds the gap that it corrects, so the strength of the absorption near the edge is uncertain. Where that absorption is strong, the index is uncertain too, even at long wavelengths. In a magnet one shift for all transitions is crude, and those within an ion's own shell, which colour many such crystals, are missing. If p, d or f levels of Sb form a band edge, spin–orbit coupling mixes them, which can brighten a weak or forbidden transition, though not one that parity forbids, and can shrink the spread between polarisations."]}, "run_times": {"this_property": ["HSE06 single point with band energies (24 atoms, 32 k-points, bands at 6 k-points, spin-polarised): 88 s on 16 vCPUs (AMD EPYC).", "r²SCAN+U single point with independent-particle optics (24 atoms, 168 k-points, 204 bands, k·p interpolation between the k-points, spin-polarised): 4.3 min on 16 vCPUs (AMD EPYC).", "r²SCAN+U single point with independent-particle optics (24 atoms, 168 k-points, 1 k-point for the optics, 60 empty bands, spin-polarised): 4.0 min on 16 vCPUs (Intel Xeon).", "Together these used 2.6 vCPU-hours."]}}